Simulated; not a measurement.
{"film": "amorphous Ga–Zn oxide (Ga:Zn = 2:1)", "defect": "one H in an oxygen vacancy", "method": "Plane-wave PAW DFT in VASP 6.6.1, with the potentials In_d, Ga_d_GW, Zn, O and H, at 450 eV, in a periodic amorphous cell of about 72 metal atoms, made self-consistent at the one k-point (¼, ¼, ¼). Each run begins with a rough one in PBEsol, which in a charged cell gives a BRMIX warning, as it starts from neutral atoms. Every run is a single point at a structure that r²SCAN relaxed in our DFT code, in a cell that a learned potential had quenched. A defect's structure is a minimum from a search about one site. It needn't be the lowest there, nor its charge the stable one. The cell has one defect for about 100 O, and a uniform background cancels any charge. Its O are matched to the perfect film's by the least movement, which also names any vacant site, and a distance from the defect is from the nearest of that site and its H. r²SCAN and LAK are meta-GGAs, and HSE06 is a screened hybrid. A quadrupole coupling, as NMR sees it, is C_Q = eQV_zz/h, where V_zz is the largest principal value in size of the electric field gradient at the nucleus, with the atoms at rest and no spin. η is that tensor's asymmetry, from 0 to 1, and near 1 the sign of C_Q means little. Q is 2.85783 for ²H, −25.58 for ¹⁷O, 772 for ¹¹⁵In, 107 for ⁷¹Ga and 122 for ⁶⁷Zn, in mb (Pyykkö, Mol. Phys. 116, 1328, 2018), the last good to 8%. The cores are frozen, so their polarisation is left out. The atoms described are any H, any hydroxyl's O, the nearest metal to any H on metal and, where electrons are trapped, the nearby metal or pair of metals whose spheres gain most s electrons in r²SCAN. Beside an H, those must also match the metals that hold the electrons in our DFT code. If that leaves no O or no metal, the most changed one is added, which is that within 4 Å whose 1s level the defect moves most, up or down. In, Ga and Zn count as bonded to O within 2.65, 2.35 and 2.5 Å, and to H within 2.45, 2.2 and 2.25, and H to O within 1.3.", "film's_making": "The film is modelled by 8 cubic, periodic and stoichiometric cells of 168 atoms, with no surface and no hydrogen of their own. A learned potential cooled each from a melt, at 10 K/ps from 1,900 to 700 K, at no pressure. r²SCAN relaxed the cells to zero pressure, though a cube keeps a shear stress of about 1 GPa, and aged them: it put a vacancy (neutral, and +2) or a proton at each O, or a hydride beside each metal atom, relaxed, undid that and relaxed again, and kept any form that was over 0.04 eV lower with no O–O or metal–metal bond. A wider search can still find lower ones. A sputtered or ALD film isn't made so, and its structure may differ.", "known_errors": "Against PySCF's r²SCAN with all electrons in 11 small molecules, the gradients at In, Ga and Zn were on average 10 to 12% too small with the usual potentials, and 2 to 4% with semicore ones, which free the next s and p shells. With either they were about 4% too small at O, and 3% too large at H. In four cells of amorphous InGaZnO₄, semicore potentials raised In's by 10%, Ga's by 9% and Zn's by 4%. No value here is corrected for that. In five defects' cells with the usual potentials, a cutoff of 600 eV or four k-points moved an element's in r²SCAN by under 1% on average. No larger cell was tried, and no second code has repeated a film.", "lab_check": "Against seven measured couplings of Zn, Ga and O in crystalline oxides and hydroxides, r²SCAN's median miss was 20%, which misses our bar of 15%, LAK's 20% and HSE06's 18%. r²SCAN's were 20 to 26% too small at three Ga, 43% at the one Zn, and up to 17% too large at three O. With semicore potentials, which we tried afterwards, its median miss was 18%. We found none at In or H, or in a film.", "series": "Quadrupole couplings: single H atoms in oxygen vacancies in amorphous Ga–Zn oxide (Ga:Zn = 2:1)", "cell": {"name": "cell 6, site 79", "atoms_with_no_defect": "Ga48 Zn24 O96", "side_Å": 12.84, "film's_density_g/cm³": 5.08}, "charge": "+1", "hydrogen_is": "H on metal", "metals_about_the_vacant_site_in_the_perfect_film": "Ga3", "atoms_within_4_Å_of_the_defect_or_described_below,_by_their_numbers_in_this_cell,_xyz_in_Å": "the vacant site: -0.30 0.33 0.44; H 167: 0.00 0.00 0.00; Ga 24: 0.03 1.70 -0.32; Ga 40: 1.51 -0.72 -0.10; O 101: -0.28 2.69 1.16; O 128: 0.20 -0.39 2.78; O 157: 1.82 1.89 -0.60; Ga 35: -1.60 -0.21 2.76; O 120: -1.86 -1.70 -1.39; O 79: -0.89 2.06 -1.83; O 136: -3.09 0.98 -0.03; O 121: 2.59 -0.40 1.30; O 105: 2.25 -0.44 -1.84; O 90: 1.52 -2.50 -0.54; O 135: -2.54 -1.35 1.71; Zn 49: -3.17 -1.06 -0.13; Ga 20: 1.44 0.86 3.40; O 160: -1.95 1.53 3.33; Ga 8: -2.72 2.00 -1.56; Ga 32: 2.45 1.35 -2.26; Zn 68: -1.96 -0.71 -3.03; Ga 38: -1.51 3.27 2.62; O 154: -0.39 0.06 -3.85; Ga 42: 2.53 -2.31 -2.05", "about_this_form": ["A wider search in r²SCAN has since found a lower form at this site and charge."], "nuclei": [{"nucleus": "²H of atom 167", "is": "an H on metal", "neighbours_(and_how_many_O_each_metal_has)": "Ga at 1.68 Å (3 O), Ga at 1.73 Å (3 O); nearest O at 2.69 and 2.82 Å", "C_Q_MHz": {"r²SCAN": 0.062, "LAK": 0.064, "HSE06": 0.064}, "η": {"r²SCAN": 0.58, "LAK": 0.57, "HSE06": 0.57}}, {"nucleus": "¹⁷O of atom 154", "is": "the most changed O within 4 Å", "neighbours_(and_how_many_O_each_metal_has)": "Ga at 1.86 Å (5 O), Ga at 1.87 Å (5 O), Zn at 1.93 Å (4 O)", "from_the_defect_Å": 3.87, "in_the_perfect_film": "Ga at 1.87 Å (4 O), Ga at 1.88 Å (4 O), Zn at 1.96 Å (4 O)", "moved_from_there_Å": 0.12, "in_the_perfect_film_in_r²SCAN": {"C_Q_MHz": 5.28, "η": 0.41}, "C_Q_MHz": {"r²SCAN": 4.66, "LAK": 4.25, "HSE06": 4.88}, "η": {"r²SCAN": 0.39, "LAK": 0.42, "HSE06": 0.4}}, {"nucleus": "⁷¹Ga of atom 40", "is": "the nearest metal to an H on metal", "neighbours": "O at 1.80, 1.83 and 1.91 Å; H at 1.68 Å; nearest metal Ga at 2.71 Å", "from_the_defect_Å": 1.68, "in_the_perfect_film": "O at 1.83, 1.85, 1.90 and 1.93 Å; nearest metal Ga at 2.77 Å", "moved_from_there_Å": 0.3, "in_the_perfect_film_in_r²SCAN": {"C_Q_MHz": 19.5, "η": 0.56}, "C_Q_MHz": {"r²SCAN": -17.8, "LAK": -17.8, "HSE06": -18.6}, "η": {"r²SCAN": 0.96, "LAK": 0.98, "HSE06": 0.95}}], "other_atoms_within_4_Å": {"columns": "the atom (and its neighbours), its distance from the defect in Å, C_Q in MHz in the perfect film in r²SCAN, the same here in r²SCAN, LAK and HSE06, and η here in r²SCAN", "rows": ["Ga 24 (3 O and 1 H, was 4 O) 1.60 -14.9 20.6 20.6 21.8 0.58", "O 101 (Ga3) 2.47 5.86 5.24 4.87 5.47 0.46", "O 128 (Ga2Zn) 2.50 5.51 -4.43 4.19 -4.61 0.99", "O 157 (Ga2Zn) 2.69 4.33 4.03 3.76 4.17 0.72", "Ga 35 (4 O) 2.71 -21.5 41.3 41.7 42.7 0.38", "O 120 (GaZn2) 2.88 5.09 4.81 4.48 4.93 0.67", "O 79 (Ga3, was Ga2Zn) 2.90 4.34 5.19 4.84 5.44 0.32", "O 136 (Ga2Zn) 2.90 4.98 4.42 4.04 4.64 0.19", "O 121 (Ga2Zn) 2.92 3.60 4.96 4.68 5.11 0.74", "O 105 (Ga3) 2.94 5.56 5.53 5.13 5.76 0.50", "O 90 (Ga2Zn) 2.98 5.27 5.16 4.74 5.40 0.60", "O 135 (Ga2Zn) 3.07 5.30 5.11 4.78 5.29 0.68", "Zn 49 (4 O) 3.24 12.1 13.3 13.6 13.8 0.51", "Ga 20 (4 O) 3.47 29.9 29.7 29.7 30.7 0.47", "O 160 (Ga3) 3.53 5.14 3.99 3.88 4.09 0.68", "Ga 8 (4 O) 3.56 -11.4 -9.4 -9.5 -9.9 0.70", "Ga 32 (4 O) 3.60 18.6 17.1 17.0 17.6 0.47", "Zn 68 (4 O) 3.68 -15.9 -15.7 -15.7 -16.1 0.94", "Ga 38 (5 O, was 4 O) 3.86 6.7 -8.8 -8.8 -9.1 0.84", "Ga 42 (4 O) 3.99 24.1 23.7 23.6 24.2 0.89"]}, "run_times": ["r²SCAN ground state, with core levels and field gradients, in VASP, 2 runs (168 atoms): 411 to 497 s each on 16 vCPUs (AMD EPYC, Intel Xeon).", "LAK ground state, with core levels and field gradients, in VASP (168 atoms): 635 s on 16 vCPUs (AMD EPYC).", "HSE06 ground state, with core levels and field gradients, in VASP (168 atoms): 3,608 s on 16 vCPUs (AMD EPYC)."]}